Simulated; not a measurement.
{"formula": "K2CeHgS4", "space_group": "P2/m", "property": "band gap", "method": {"name": "HSE06, without phonons or spin–orbit coupling, but for the values that name the coupling", "program": "dft", "known_error": "In our three tests on gaps that end in an empty f level, HSE06 without spin–orbit coupling lay 0 to 1.1 eV above the measured optical gap."}, "notes": ["The change that spin–orbit coupling makes to the gap is from HSE06 made self-consistent with it.", "Coordinates of k are in the reciprocal axes of the conventional cell.", "The remaining notes are on the crystal's structure and ground state.", "r²SCAN leaves the 4f electron of trivalent Ce at the Fermi level, which can make an insulator a metal. A partly filled 4f shell has several states in r²SCAN, and a calculation can end in one that is up to 0.1 eV per atom above the lowest."], "caution": "The crystal's structure or ground state is in some doubt; see the notes after the results.", "values": {"band_gap_eV": 1.37, "gap_type": "indirect", "valence_top_at": "zone-boundary point k = (0.5, 0, 0)", "conduction_bottom_at": "zone-boundary point k = (0.5, 0.5, 0)", "least_direct_gap_eV": 1.62, "least_direct_gap_at": "zone-boundary point k = (0.5, 0, 0)", "band_gap_with_spin_orbit_eV": 1.24, "least_direct_gap_with_spin_orbit_eV": 1.47}, "structure": {"cell": {"a": 7.06, "b": 4.047, "c": 7.734, "beta": 110.35}, "sites": [["K", "1a", 0, 0, 0], ["K", "1e", 0.5, 0.5, 0], ["Ce", "1f", 0, 0.5, 0.5], ["Hg", "1g", 0.5, 0, 0.5], ["S", "2m", 0.2135, 0, 0.7179], ["S", "2n", 0.2661, 0.5, 0.307]], "relaxed_in": "r²SCAN+rVV10", "starting_structure": "a calculated one from the Alexandria database"}, "ground_state": {"method": "r²SCAN+rVV10", "program": "dft", "energy_above_hull_meV_per_atom": 63, "band_gap_eV": 0.65, "band_gap_with_spin_orbit_eV": 0.51, "magnetic_order": "none"}, "notes_on_the_results": {"notes": ["The remaining notes are on the crystal's structure and ground state.", "Its Ce comes out tetravalent, with no moment, which is doubtful in a compound without N, O, F or Cl: in our tests Ce was trivalent in all 30 such compounds that had a gap and a measured structure, though most of their formulas ask for that. So the real crystal, if it exists, may have moments on Ce, and then a narrower gap or none, whatever the method's usual error."]}, "run_times": {"this_property": ["HSE06 single point with band energies (8 atoms, 80 k-points, bands at 5 k-points): 2.7 min on 16 vCPUs (Intel Xeon).", "HSE06 single point (8 atoms, 16 k-points): 24 s on 16 vCPUs (Intel Xeon).", "HSE06+SOC single point (8 atoms, 16 k-points): 3.7 min on 16 vCPUs (Intel Xeon).", "Together these used 1.8 vCPU-hours."]}}